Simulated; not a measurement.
{"formula": "Ca4FeAl5Si6O24(OH)2", "space_group": "Pm", "property": "magnetic ground state among collinear orders", "method": {"name": "r²SCAN+U (U = 2.5 eV on Fe)", "program": "dft", "known_error": "On oxides and halides with a U in our tests, it told rightly whether a magnet has a net moment or is an antiferromagnet in 158 of 184, missed measured ordered moments by 0.3 μB on average, and gave an order to 10 of 11 that really have none. Its competing phases and elements may have used any of our builds. Put on one zero, their energies agreed within 0.13 meV per atom in nine of ten, but about one magnetic run in fifty ended in another state."}, "notes": ["The moments are spins alone, and a site's is that within a sphere whose radius is about 0.4 of its atom's shortest bond.", "A label such as O2 counts that element's sites, in the structure's order.", "In our tests on oxides, the gap in r²SCAN with a U missed measured ones by 0.5 eV on average, and was about as often too wide as too narrow."], "caution": "Some of these results are doubtful; see the notes after them.", "structure": {"cell": {"a": 8.893, "b": 5.611, "c": 10.14, "beta": 115.39}, "sites": [["Ca", "1a", 0, 0, 0], ["Ca", "1a", 0.1523, 0, 0.7313], ["Ca", "1b", 0.3715, 0.5, 0.5821], ["Ca", "1b", 0.5151, 0.5, 0.306], ["Fe", "1a", 0.0529, 0, 0.379], ["Al", "1b", 0.4726, 0.5, 0.9304], ["Al", "2c", 0.7582, 0.2503, 0.1542], ["Al", "2c", 0.7634, 0.2508, 0.6566], ["H", "1a", 0.8128, 0, 0.4784], ["H", "1b", 0.7099, 0.5, 0.8348], ["Si", "1a", 0.4208, 0, 0.1058], ["Si", "1a", 0.4472, 0, 0.4322], ["Si", "1a", 0.578, 0, 0.839], ["Si", "1b", 0.0855, 0.5, 0.8824], ["Si", "1b", 0.0988, 0.5, 0.2033], ["Si", "1b", 0.9431, 0.5, 0.4735], ["O", "1a", 0.2426, 0, 0.9751], ["O", "1a", 0.2887, 0, 0.4673], ["O", "1a", 0.3937, 0, 0.2563], ["O", "1a", 0.6985, 0, 0.7523], ["O", "1a", 0.7206, 0, 0.0117], ["O", "1a", 0.8074, 0, 0.2843], ["O", "1a", 0.8424, 0, 0.5827], ["O", "1b", 0.1335, 0.5, 0.0573], ["O", "1b", 0.251, 0.5, 0.8583], ["O", "1b", 0.2744, 0.5, 0.338], ["O", "1b", 0.6836, 0.5, 0.7311], ["O", "1b", 0.7021, 0.5, 0.0234], ["O", "1b", 0.8012, 0.5, 0.3001], ["O", "1b", 0.8252, 0.5, 0.5609], ["O", "2c", 0.0643, 0.2684, 0.5132], ["O", "2c", 0.4619, 0.2375, 0.8052], ["O", "2c", 0.5235, 0.2472, 0.1088], ["O", "2c", 0.5565, 0.2383, 0.4979], ["O", "2c", 0.9726, 0.2645, 0.8131], ["O", "2c", 0.9914, 0.2562, 0.1949]], "relaxed_in": "r²SCAN+U (U = 2.5 eV on Fe)", "starting_structure": "a calculated one from the Materials Project"}, "values": {"magnetic_order": "antiferromagnetic", "kind_of_order_is_decided_in_this_method": true, "net_moment_μB_per_formula_unit": 0.0, "site_moments_μB": {"Fe": [3.94, -3.94], "O2": [0.1, -0.1], "O6": [0.11, -0.11], "O15": [0.09, -0.09], "O20": [0.05, -0.05]}, "list_of_orders": [{"order": "the ground state's order (spins opposed in all of the Fe–Fe pairs at 5.61 Å, none at 8.89 Å and none at 10.14 Å)", "energy_meV_per_magnetic_atom": -6.5}, {"order": "spins opposed in all of the Fe–Fe pairs at 5.61 Å, none at 8.89 Å and all at 10.14 Å", "energy_meV_per_magnetic_atom": -6.5}, {"order": "spins opposed in all of the Fe–Fe pairs at 5.61 Å, all at 8.89 Å and all at 10.14 Å", "energy_meV_per_magnetic_atom": -6.5}, {"order": "spins opposed in all of the Fe–Fe pairs at 5.61 Å, all at 8.89 Å and none at 10.14 Å", "energy_meV_per_magnetic_atom": -6.5}, {"order": "parallel spins", "energy_meV_per_magnetic_atom": 0}]}, "ground_state": {"method": "r²SCAN+U", "program": "dft", "energy_above_hull_meV_per_atom": 2}, "notes_on_the_results": {"notes": ["By their coarse meshes of k-points, the list's energies can be several meV off.", "Spins are opposed in all of the Fe–Fe pairs at 5.61 Å. The spins form alternating (010) layers, 5.6 Å apart.", "This is the lowest state found from nine collinear starts. The list's distances and energies, per Fe, are from rougher runs with fewer k-points, on the structure relaxed from parallel spins. With the full k-points, and relaxed only where that promised a gain, this state lies 6.5 meV per Fe below parallel spins. Relaxing this order promised next to no gain, so its structure is the one to which the parallel start relaxed. The list leaves out further states, from 0.0 up."]}}